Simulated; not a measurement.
{"formula": "Ag2TaBr8", "space_group": "P2/m", "property": "electric field gradients and quadrupole couplings", "method": {"name": "r²SCAN+rVV10", "program": "dft", "known_error": "In our tests on 74 crystals, 83 quadrupole couplings of various elements lay typically 10% from the measured ones, and within 25% four times in five, though small ones can be far off."}, "notes": ["The gradients are for atoms at rest. Vzz is the tensor's principal value of largest size. A coupling is the size of eQVzz/h, for the isotope's tabulated quadrupole moment Q (Stone, IAEA, INDC(NDS)-0833, 2021). A site's number counts its element's sites in the structure's order.", "Spin–orbit coupling is left out, which can move the gradients at and beside Ta. In our tests it moved some heavy elements' by next to nothing, and Bi's in Bi₂Se₃ by over half."], "caution": "Some of these results are doubtful; see the notes after them.", "values": {"sites": {"Ag": {"Vzz_1e21_V_per_m2": 1.92, "asymmetry": 0.3}, "Ta": {"Vzz_1e21_V_per_m2": 19.3, "asymmetry": 0.09, "isotope": "181Ta", "quadrupole_coupling_size_MHz": 1478, "highest_NQR_line_MHz": 316}, "Br1": {"Vzz_1e21_V_per_m2": 16.4, "asymmetry": 0.54, "Vzz_axis": "towards a neighbouring Ta", "isotope": "79Br", "quadrupole_coupling_size_MHz": 122, "highest_NQR_line_MHz": 64.0}, "Br2": {"Vzz_1e21_V_per_m2": 45.1, "asymmetry": 0.55, "Vzz_axis": "at 39° to its shortest bond (to Ag)", "isotope": "79Br", "quadrupole_coupling_size_MHz": 337, "highest_NQR_line_MHz": 177}, "Br3": {"Vzz_1e21_V_per_m2": -16.3, "asymmetry": 0.87, "Vzz_axis": "at 90° to its shortest bond (to Ta)", "isotope": "79Br", "quadrupole_coupling_size_MHz": 121, "highest_NQR_line_MHz": 67.9}}}, "structure": {"cell": {"a": 6.711, "b": 7.723, "c": 6.829, "beta": 115.76}, "sites": [["Ag", "2i", 0, 0.2877, 0], ["Ta", "1c", 0, 0, 0.5], ["Br", "2m", 0.2226, 0, 0.2713], ["Br", "2n", 0.2836, 0.5, 0.277], ["Br", "4o", 0.2525, 0.2291, 0.7356]], "relaxed_in": "r²SCAN+rVV10", "starting_structure": "a calculated one from the Alexandria database"}, "ground_state": {"method": "r²SCAN+rVV10", "program": "dft", "energy_above_hull_meV_per_atom": 52, "magnetic_order": "none"}, "notes_on_the_results": {"notes": ["By Löwdin's projections, Br1's p orbital along the axis of Vzz holds 1.67 electrons, and the two across it 1.82 each on average; Br2's p orbital along the axis of Vzz holds 1.55 electrons, and the two across it 1.91 each on average; Br3's p orbital along the axis of Vzz holds 1.84 electrons, and the two across it 1.72 each on average. These counts move charge from anions to cations, so they compare only between sites with like neighbours, and to about 0.03 electron. In our tests such counts followed large changes of a gradient, but not always those of about 10%.", "At Ag and Ta, a coarser mesh of k-points may change the gradient by up to a quarter, or by 0.04 × 10²¹ V/m² where it is small.", "Where the asymmetry is near 1, Vzz's sign and axis say little.", "The remaining notes are on the crystal's structure and ground state.", "The crystal's relaxation began in space group P-1 with 11 atoms in the primitive cell, and ended within 0.03 Å of the higher symmetry of space group P2/m.", "The ground state's Fermi level lies about 0.5 eV below a gap of about 0.6 eV, with 1 hole between them for every 11 atoms.", "By the formula's charges, there are holes on its Ag or its anions, which r²SCAN+rVV10 may spread too far. So the real crystal may have moments or a gap, as most other salts with such holes do in our calculations."]}, "run_times": {"this_property": ["r²SCAN+rVV10 single point with electric field gradients, 2 runs (11 atoms): 44 s (320 k-points) and 68 s (630 k-points) on 16 vCPUs (Intel Xeon).", "r²SCAN+rVV10 single point (11 atoms, 320 k-points): 18 s on 16 vCPUs (AMD EPYC).", "Together these used 35 vCPU-minutes."]}}